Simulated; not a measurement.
{"formula": "NH4V(NH3)O(PO4)", "space_group": "P2_1", "property": "magnetic ordering temperature, exchange couplings and magnons", "method": {"name": "r²SCAN+U+rVV10 (U = 1 eV on V) fit to collinear orders' energies, with a classical Monte Carlo", "program": "The DFT code and UppASD 6.0.2", "known_error": "On oxides and fluorides with a U it was mostly too low, and came within a quarter of the measured ordering temperature for 7 of 9 in our first test but only 1 of 11 in a second, where it gave 0.1 to 2 times the measured one, and it was far too high for a ferromagnetic iodide."}, "notes": ["These values belong to the calculated collinear order, which may well not be the real one, and another order would have others.", "The couplings are from the energies of collinear orders, with the relaxed crystal held. 16 runs were made, in cells of up to 64 atoms. The k-meshes have 18 to 36 points.", "The Curie–Weiss temperature is much rougher than an ordering temperature, and can have the wrong sign where couplings compete.", "A coupling's neighbours are the number of such pairs that an atom of its first site has, on average.", "With the same couplings, quantum spins S would have mean-field and Curie–Weiss temperatures (S + 1)/S times as large as these classical ones.", "With a U the couplings and magnons may still be too strong. Classical spins order too low, which can hide that in the temperature.", "The remaining notes are on the crystal's structure and ground state.", "r²SCAN+U+rVV10 can choose the wrong magnetic order, or give one to a crystal that really has none.", "A U can give moments to a compound with one d electron that really has none, as it does the metal SrVO₃, and VO₂, whose ions really pair."], "caution": "The crystal's structure or ground state is in some doubt; see the notes after the results.", "structure": {"cell": {"a": 6.727, "b": 4.869, "c": 8.317, "beta": 90.19}, "sites": [["V", "2a", 0.1472, 0, 0.3364], ["P", "2a", 0.1293, 0.0453, 0.7242], ["O", "2a", 0.0323, 0.7182, 0.1894], ["O", "2a", 0.0782, 0.7394, 0.7258], ["O", "2a", 0.1214, 0.1679, 0.5499], ["O", "2a", 0.3282, 0.1426, 0.245], ["O", "2a", 0.3334, 0.0849, 0.7991], ["N", "2a", 0.3333, 0.5652, 0.9837], ["N", "2a", 0.3351, 0.6898, 0.4396], ["H", "2a", 0.2052, 0.5927, 0.0502], ["H", "2a", 0.2608, 0.5191, 0.4774], ["H", "2a", 0.3479, 0.7272, 0.9057], ["H", "2a", 0.3243, 0.3865, 0.9163], ["H", "2a", 0.437, 0.6328, 0.3546], ["H", "2a", 0.4134, 0.7566, 0.5371], ["H", "2a", 0.4522, 0.5568, 0.0611]], "relaxed_in": "r²SCAN+U+rVV10 (U = 1 eV on V)", "starting_structure": "a measured one from the Crystallography Open Database"}, "values": {"curie_temperature_K": 0.86, "mean_field_temperature_K": 2.0, "curie_weiss_temperature_K": 2.0, "model_keeps_the_order": true, "magnon_bandwidth_meV": 1.6, "spin_wave_stiffness_meV_Å2": 1.7, "exchange_stiffness_pJ_per_m": 0.0, "mean_spins_with_what_they_induce_μB": {"V": 1.0}, "chief_couplings": [{"pair": "V–V", "distance_Å": 4.16, "neighbours": 2, "J_meV": 0.16}, {"pair": "V–V", "distance_Å": 4.87, "neighbours": 2, "J_meV": 0.09}, {"pair": "V–V", "distance_Å": 5.98, "neighbours": 2, "J_meV": 0.01}, {"pair": "V–V", "distance_Å": 6.41, "neighbours": 2, "J_meV": 0.0}, {"pair": "V–V", "distance_Å": 7.74, "neighbours": 2, "J_meV": 0.0}, {"pair": "V–V", "distance_Å": 8.3, "neighbours": 2, "J_meV": 0.01}]}, "ground_state": {"method": "r²SCAN+U+rVV10", "program": "dft", "energy_above_hull_meV_per_atom": 0, "magnetic_order": "ferromagnetic", "kind_of_order_is_decided_in_this_method": false}, "notes_on_the_results": {"notes": ["They are fitted to E = −Σ J e·e over pairs of unit vectors, so a positive J favours parallel spins. There are 7 couplings, out to 8.3 Å, which take in those of longer bonds. Of the couplings, 1 is too small to tell from none, and taken as none. The fit has no separate term for one bond within that reach. The fit misses the energies by 0.00 meV per spin, where those energies span 0.36 meV per spin.", "All of one atom's couplings add up to: V +0.52 meV.", "In the model this order is stable against every small turn, so no spiral, canting or other order lies lower.", "The magnons are from linear spin-wave theory without anisotropy. Their stiffness is the geometric mean of three principal values that run from 0.56 to 6.4 meV Å².", "The remaining notes are on the crystal's structure and ground state.", "The magnetic order is undecided, since the lowest states are too close to rank with confidence."]}, "run_times": {"this_property": ["r²SCAN+U+rVV10 single point, 16 runs (spin-polarised): from 13 s (32 atoms, 36 k-points) to 35 s (64 atoms, 24 k-points) on 16 vCPUs (AMD EPYC), summing to 6.5 min.", "UppASD, classical Heisenberg Monte Carlo temperature scan with the model's ground state and spin waves (2 spins and 12 couplings per cell, supercells of some thousands of spins): 31 s on 16 vCPUs (AMD EPYC).", "Together these used 1.9 vCPU-hours."]}}